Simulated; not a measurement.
{"formula": "Sr2AlZrO6", "space_group": "Fm-3m", "property": "band gap", "method": {"name": "HSE06, without phonons or spin–orbit coupling", "program": "dft", "known_error": "In our tests HSE06 and r²SCAN disagreed on which magnets are half-metals, as on Co₂MnSi and Co₂FeSi, and we have no test of one spin's gap against measurement."}, "notes": ["HSE06 exaggerates a metal's splitting of the spins, and can make a half-metal of one that really has no such gap, or no moments.", "The calculation keeps the crystal's symmetry, so it could miss a gap that needs orbitals or charges to order, or atoms to pair.", "The remaining notes are on the crystal's structure and ground state.", "r²SCAN can give a metal moments that are too large, or that the real one lacks, and can choose the wrong order."], "caution": "The crystal's structure or ground state is in some doubt; see the notes after the results.", "values": {"band_gap_eV": 0.0, "gap_of_one_spin_eV": 6.34, "sizes_of_the_largest_moments_within_atomic_spheres_μB": {"O": 0.17}}, "structure": {"cell": {"a": 7.934}, "sites": [["Sr", "8c", 0.25, 0.25, 0.25], ["Al", "4a", 0, 0, 0], ["Zr", "4b", 0.5, 0.5, 0.5], ["O", "24e", 0.2388, 0, 0]], "relaxed_in": "r²SCAN", "starting_structure": "a calculated one from the Alexandria database"}, "ground_state": {"method": "r²SCAN", "program": "dft", "energy_above_hull_meV_per_atom": 71, "band_gap_eV": 0.0, "magnetic_order": "ferromagnetic", "kind_of_order_is_decided_in_this_method": false}, "notes_on_the_results": {"notes": ["It is a half-metal in HSE06: the majority spin has a gap of 6.34 eV, with the Fermi level about 0.5 eV above the gap's lower edge.", "In r²SCAN it isn't a half-metal.", "The remaining notes are on the crystal's structure and ground state.", "The magnetic order is undecided, since the lowest states are too close to rank with confidence.", "The crystal's carriers and moments are those of holes in its anions' p bands. A functional without exact exchange spreads such holes too far, and so can a hybrid on the same symmetric structure. A real crystal would probably trap them, on single anions or in bonds between two, and not be a magnetic metal."]}, "run_times": {"this_property": ["HSE06 single point with band energies (10 atoms, 5×5×5 k-mesh, bands at 7 k-points, spin-polarised): 28 s on 16 vCPUs (Intel Xeon)."]}}